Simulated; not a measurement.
{"formula": "Na2CaMnF6", "space_group": "R3", "property": "magnetic ordering temperature, exchange couplings and magnons", "method": {"name": "r²SCAN+U (U = 1.7 eV on Mn) fit to collinear orders' energies, with a classical Monte Carlo", "program": "The DFT code and UppASD 6.0.2", "known_error": "On oxides and fluorides with a U it was mostly too low, and came within a quarter of the measured ordering temperature for 7 of 9 in our first test but only 1 of 11 in a second, where it gave 0.1 to 2 times the measured one, and it was far too high for a ferromagnetic iodide."}, "notes": ["These values belong to the calculated collinear order, which may well not be the real one, and another order would have others.", "The couplings are from the energies of collinear orders, with the relaxed crystal held. 12 runs were made, in cells of up to 40 atoms. The k-meshes have 16 to 36 points.", "The magnons are from linear spin-wave theory without anisotropy.", "The Curie–Weiss temperature is much rougher than an ordering temperature, and can have the wrong sign where couplings compete.", "A coupling's neighbours are the number of such pairs that an atom of its first site has, on average.", "With the same couplings, quantum spins S would have mean-field and Curie–Weiss temperatures (S + 1)/S times as large as these classical ones.", "With a U the couplings and magnons may still be too strong. Classical spins order too low, which can hide that in the temperature.", "The remaining notes are on the crystal's structure and ground state.", "In our tests on five chlorides and bromides, the gap in r²SCAN with a U was up to 1.5 eV too narrow. We have tested no fluoride, whose gap may be several eV too narrow.", "r²SCAN+U can choose the wrong magnetic order, or give one to a crystal that really has none."], "caution": "The crystal's structure or ground state is in some doubt; see the notes after the results.", "values": {"curie_temperature_K": 0.66, "mean_field_temperature_K": 0.86, "curie_weiss_temperature_K": 0.86, "model_keeps_the_order": true, "magnon_bandwidth_meV": 0.13, "spin_wave_stiffness_meV_Å2": 0.45, "exchange_stiffness_pJ_per_m": 0.01, "mean_spins_with_what_they_induce_μB": {"Mn": 5.0}, "chief_couplings": [{"pair": "Mn–Mn", "distance_Å": 5.67, "neighbours": 6, "J_meV": 0.02}, {"pair": "Mn–Mn", "distance_Å": 5.93, "neighbours": 6, "J_meV": 0.02}, {"pair": "Mn–Mn", "distance_Å": 8.21, "neighbours": 6, "J_meV": 0.0}]}, "structure": {"cell": {"a": 5.67, "c": 14.85}, "sites": [["Na", "3a", 0, 0, 0], ["Na", "3a", 0, 0, 0.4981], ["Ca", "3a", 0, 0, 0.2119], ["Mn", "3a", 0, 0, 0.7095], ["F", "9b", 0.0477, 0.3476, 0.7775], ["F", "9b", 0.0542, 0.6836, 0.2812]], "relaxed_in": "r²SCAN+U (U = 1.7 eV on Mn)", "starting_structure": "a calculated one from the Alexandria database"}, "ground_state": {"method": "r²SCAN+U", "program": "dft", "energy_above_hull_meV_per_atom": 34, "magnetic_order": "ferromagnetic", "kind_of_order_is_decided_in_this_method": false}, "notes_on_the_results": {"notes": ["They are fitted to E = −Σ J e·e over pairs of unit vectors, so a positive J favours parallel spins. There are 3 couplings, out to 8.2 Å, which take in those of longer bonds. The fit misses the energies by 0.00 meV per spin, where those energies span 0.16 meV per spin.", "All of one atom's couplings add up to: Mn +0.22 meV.", "In the model this order is stable against every small turn, so no spiral, canting or other order lies lower.", "The remaining notes are on the crystal's structure and ground state.", "The magnetic order is undecided, since the lowest states are too close to rank with confidence.", "The gap depends on the order: in r²SCAN+U and on the same k-points, another state, with opposed spins and no net moment, has a gap that is 0.21 eV wider."]}, "run_times": {"this_property": ["r²SCAN+U single point, 10 runs (spin-polarised): from 6 s (20 atoms, 36 k-points) to 64 s (40 atoms, 3×3×3 k-mesh) on 16 vCPUs, summing to 4.4 min.", "r²SCAN+U single point, 2 runs (20 atoms, 32 k-points, spin-polarised): 21 to 24 s each on 4 vCPUs (Intel Xeon).", "UppASD, classical Heisenberg Monte Carlo temperature scan with the model's ground state and spin waves (1 spin and 9 couplings per cell, supercells of some thousands of spins): 25 s on 16 vCPUs (AMD EPYC).", "Together these used 80 vCPU-minutes."]}}